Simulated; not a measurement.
{"formula": "FeRhF6", "space_group": "P-31c", "property": "relaxed structure and formation energy", "method": {"name": "r²SCAN+U (U = 2.5 eV on Fe)", "program": "dft", "known_error": "On oxides and halides with a U in our tests, it missed measured formation enthalpies by 0.03 eV per atom and volumes by 1% on average. Its competing phases and elements may have used any of our builds. Put on one zero, their energies agreed within 0.13 meV per atom in nine of ten, but about one magnetic run in fifty ended in another state."}, "notes": ["A learned potential took the relaxation's first steps, and DFT finished it. No distortion of lower symmetry was looked for, except any that an order of spins or orbitals brings, so the crystal may be unstable against one.", "The hull is built from a list of measured and predicted phases of these elements, in the same method. Most of those were relaxed by a learned potential and then loosely by DFT, which in a few left the potential's cell as it was.", "The energies of the metals with a U, and of O₂, F₂ and Cl₂, each have a shift that is fitted to measured formation enthalpies.", "In our tests on fluorides of Cr and Co, the method favoured the metal's higher valence by about 0.2 eV per metal atom, which bears on the energy above the hull.", "The formation energy is relative to Fe's fitted energy, fcc Rh and F₂'s fitted energy.", "In our tests on five chlorides and bromides, the gap in r²SCAN with a U was up to 1.5 eV too narrow. We have tested no fluoride, whose gap may be several eV too narrow.", "r²SCAN+U can choose the wrong magnetic order, or give one to a crystal that really has none."], "structure": {"cell": {"a": 4.902, "c": 9.137}, "sites": [["Fe", "2c", "1/3", "2/3", 0.25], ["Rh", "2b", 0, 0, 0], ["F", "12i", 0.0196, 0.3378, 0.1257]], "relaxed_in": "r²SCAN+U (U = 2.5 eV on Fe)", "before_relaxation": {"source": "a calculated one from the Alexandria database", "space_group": "P-31c", "cell": {"a": 4.999, "c": 9.249}, "sites": [["Fe", "2c", "1/3", "2/3", 0.25], ["Rh", "2b", 0, 0, 0], ["F", "12i", 0.0237, 0.3385, 0.1257]]}}, "values": {"formation_energy_eV_per_atom": -2.205, "energy_above_hull_meV_per_atom": 27, "band_gap_eV": 1.6, "gap_is_direct": false, "least_direct_gap_eV": 1.65, "density_g_per_cm3": 4.76, "volume_Å3_per_atom": 11.88, "magnetic_order": "ferromagnetic", "kind_of_order_is_decided_in_this_method": true, "net_moment_μB_per_formula_unit": 5.0, "dimensions_of_bonding": 3, "is_polar": false, "nearest_neighbours_Å": {"Fe–F": 1.94, "Rh–F": 1.98}, "neighbours": {"Fe": "6 F at 1.94 Å [FeF₆ octahedron]", "Rh": "6 F at 1.98 Å [RhF₆ octahedron]", "F": "1 Fe at 1.94 Å and 1 Rh at 1.98 Å (Fe–F–Rh 136°)"}, "shortest_distances_of_other_pairs_Å": {"Fe–Rh": 3.64}, "lowest_mixture_of_other_formulas": [{"formula": "FeF3", "space_group": "R-3c", "share_of_atoms": 0.5, "formation_energy_eV_per_atom": -2.638, "structure_is_from": "the Materials Project"}, {"formula": "RhF3", "space_group": "R-3c", "share_of_atoms": 0.5, "formation_energy_eV_per_atom": -1.827, "structure_is_from": "the Materials Project"}], "energy_above_that_mixture_meV_per_atom": 27}, "notes_on_the_results": {"notes": ["Through its 6 F, Fe shares corners with 6 Rh. Through its 6 F, Rh shares corners with 6 Fe.", "Another structure of this formula, one built by analogy with a form of NiRhF₆, in space group R-3, lies 5 meV per atom below the crystal. That structure has a formation energy of −2.211 eV per atom and 12.1 Å³ per atom, and is listed with 8 atoms in its primitive cell. On its own mesh of k-points, that structure's gap is 1.5 eV in r²SCAN+U (a full calculation may find another magnetic order, and a gap that differs by about 1 eV).", "Occupations of the d shells' natural orbitals, out of 1 for each spin, with U = 2.5 eV on Fe: Fe, majority 0.99 × 5 and minority 0.20 × 2, 0.10, 0.08 × 2.", "The band gap is indirect, from M to a point near k = (0.22, −0.11, 0.11). Both edges of the gap belong to the minority spin. The least direct gap within one spin lies at a point near k = (0.35, 0, 0). Here k is in the reciprocal axes of the conventional cell."]}, "run_times": {"relaxation_and_ground_state": ["The learned potential PET-OMat, first guess at the structure, which DFT may not use (16 atoms): 11 s on 4 vCPUs (AMD EPYC).", "r²SCAN+U single point, 6 runs (16 atoms): from 6 s (48 k-points, light settings) to 14 s (48 k-points, spin-polarised, light settings) on 4 vCPUs (AMD EPYC), summing to 68 s.", "r²SCAN+U single point, 6 runs (spin-polarised): from 9 s (32 atoms, 24 k-points, light settings) to 21 s (32 atoms, 128 k-points) on 16 vCPUs (AMD EPYC), summing to 76 s.", "r²SCAN+U relaxation (16 atoms, 75 k-points, spin-polarised, 6 steps): 11 s on 16 vCPUs (AMD EPYC).", "r²SCAN+U single point with band energies, 3 runs (16 atoms, 256 k-points, spin-polarised): from 12 s (bands at 11 k-points) to 16 s (bands at 30 k-points) on 16 vCPUs (AMD EPYC), summing to 41 s.", "Together these used 39 vCPU-minutes."]}}